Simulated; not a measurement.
{"film": "amorphous In₂O₃", "defect": "two H in an oxygen vacancy", "method": "Plane-wave PAW DFT in VASP 6.6.1, with the potentials In_d, Ga_d_GW, Zn, O and H, at 450 eV, in a periodic amorphous cell of about 72 metal atoms, made self-consistent at the one k-point (¼, ¼, ¼). Each run begins with a rough one in PBEsol, which in a charged cell gives a BRMIX warning, as it starts from neutral atoms. Every run is a single point at a structure that r²SCAN relaxed in our DFT code, in a cell that a learned potential had quenched. A defect's structure is a minimum from a search about one site. It needn't be the lowest there, nor its charge the stable one. The cell has one defect for about 100 O, and a uniform background cancels any charge. Its O are matched to the perfect film's by the least movement, which also names any vacant site, and a distance from the defect is from the nearest of that site and its H. r²SCAN and LAK are meta-GGAs, and HSE06 is a screened hybrid. A shift is a core electron's binding energy, as XPS sees it, less its element's mean in the perfect cell. An initial-state shift has no hole, and is that of the depth of r²SCAN's 1s level, for the metals too. A shift with the hole comes from the cost in total energy of taking an electron from one atom's O 1s, In 3d, Ga 2p or Zn 2p shell and out of the cell, while the valence electrons relax, without spin, and the atoms and the other core electrons are held. That cost less the 1s level's depth is set against its mean over eight O, or two atoms of that metal, drawn at random from the perfect cell, and the difference is added to the initial-state shift. A defect's cell is aligned with the perfect one on the levels of the half of the atoms that lie furthest from the defect. The atoms described are any hydroxyl's O, the nearest metal to any H on metal and, where electrons are trapped, the nearby metal or pair of metals whose spheres gain most s electrons in r²SCAN. Beside an H, those must also match the metals that hold the electrons in our DFT code. If that leaves no O or no metal, the most changed one is added, which is that within 4 Å whose 1s level the defect moves most, up or down. In, Ga and Zn count as bonded to O within 2.65, 2.35 and 2.5 Å, and to H within 2.45, 2.2 and 2.25, and H to O within 1.3.", "film's_making": "The film is modelled by 7 cubic, periodic and stoichiometric cells of 180 atoms, with no surface and no hydrogen of their own. A learned potential cooled each from a melt, at 30 K/ps from 1,900 to 700 K, at no pressure. Most compositions were cooled more slowly, but those like this one then tend to crystallise. 5 more of this film's cells were dropped for beginning to crystallise. r²SCAN relaxed the cells to zero pressure, though a cube keeps a shear stress of about 1 GPa, and aged them: it put a vacancy (neutral, and +2) or a proton at each O, or a hydride beside each metal atom, relaxed, undid that and relaxed again, and kept any form that was over 0.04 eV lower with no O–O or metal–metal bond. A wider search can still find lower ones. A sputtered or ALD film isn't made so, and its structure may differ.", "known_errors": "An initial-state shift can have the wrong sign beside a defect: in our first 450 or so defects, r²SCAN's hole added 0.4 to 1.0 eV at a hydroxyl, and took 0.3 to 1.0 eV from a metal with trapped electrons, 0.2 ± 0.1 from a hydride's metal and 0.1 ± 0.2 from an O beside a vacancy. Beside a charged defect that was alone, with no free carriers, the shifts would be roughly 0.2 eV higher for each positive charge and lower for each negative one, which can be 100% of them, and that isn't added. The few drawn atoms leave the zero of the shifts with a hole unsure by about 0.04 eV, or 8% of a shift of 0.5 eV. In five defects' cells, a cutoff of 600 eV or four k-points moved r²SCAN's shifts by at most 0.01 eV, or 2% of their mean size. Between gases, such shifts were within about 5% of those of PySCF with all electrons, though each metal had only two or three gases. No larger cell was tried, and no second code has repeated a film.", "lab_check": "Against hydroxyls' measured O 1s shifts in eight crystalline hydroxides and oxyhydroxides, r²SCAN's were 14% (0.16 eV) off on average, mostly too small, which passes our bar of 25%. LAK's and HSE06's were 12% off. In amorphous InGaZnO₄, ZnGa₂O₄ and ZnAl₂O₄, seven separations of O 1s from a metal's line, less the same in that metal's own oxide, were 92% (0.23 eV) off in r²SCAN, which misses that bar, though the sources themselves scatter by 0.1 to 0.3 eV. The shifts of metal–metal bonds in GaSe and InSe had the right sign and were 33% too small, but are too few for a test. No shift at a vacancy or a hydride was checked.", "series": "XPS shifts: pairs of H in oxygen vacancies in amorphous In₂O₃", "cell": {"name": "cell 5, site 174", "atoms_with_no_defect": "In72 O108", "side_Å": 13.43, "film's_density_g/cm³": 6.77}, "charge": "0", "hydrogen_is": "two H on metals", "metals_about_the_vacant_site_in_the_perfect_film": "In3", "atoms_within_4_Å_of_the_defect_or_described_below,_by_their_numbers_in_this_cell,_xyz_in_Å": "the vacant site: 0.32 0.80 -1.72; H 179: 0.00 0.00 0.00; H 180: 0.13 0.58 -2.21; In 67: -0.89 1.08 -3.59; In 60: 1.25 -1.15 -0.65; In 54: -0.56 1.50 1.27; In 41: 2.13 2.20 -1.94; O 121: -1.28 2.27 -0.45; O 131: 0.68 2.80 -3.40; O 74: 1.95 -1.22 1.36; O 133: 2.26 -1.24 -2.47; O 91: 0.56 0.28 -5.04; O 117: -0.88 0.17 2.84; O 146: 3.14 0.83 -0.66; O 108: -0.57 -2.19 -3.25; O 92: -2.83 0.19 -3.07; O 73: 1.36 2.21 1.77; In 57: -0.67 3.86 -1.70; In 55: 1.19 -1.69 -4.24; O 111: 0.60 -3.11 -0.76; O 120: 1.34 3.87 -0.90; In 24: 2.85 0.68 1.62; O 163: -2.22 2.96 -2.87; O 93: 3.15 1.35 -3.66; In 22: -3.05 1.53 -1.30; O 109: -3.46 0.17 0.24; In 39: 0.76 -1.30 3.15; O 178: -2.31 -2.73 -0.18; In 13: 1.87 1.93 -5.23; O 171: -1.85 1.41 -5.48", "atoms": [{"line": "O 1s of atom 74", "is": "the most changed O within 4 Å", "neighbours_(and_how_many_O_each_metal_has)": "In at 2.12 Å (6 O), In at 2.14 Å (3 O), In at 2.15 Å (6 O)", "from_the_defect_Å": 2.67, "in_the_perfect_film": "In at 2.13 Å (6 O), In at 2.22 Å (5 O), In at 2.34 Å (5 O), In at 2.35 Å (6 O)", "moved_from_there_Å": 1.34, "initial-state_shift_in_r²SCAN_eV": -0.16, "of_which_the_change_from_the_perfect_film_eV": -0.53, "shift_with_the_hole_eV": {"r²SCAN": -0.23, "LAK": -0.22, "HSE06": -0.24}}, {"line": "In 3d of atom 60", "is": "the nearest metal to an H on metal", "neighbours": "O at 2.06, 2.08 and 2.14 Å; H at 1.82 Å; nearest metal In at 3.33 Å", "from_the_defect_Å": 1.82, "in_the_perfect_film": "O at 2.07, 2.09, 2.11, 2.22 and 2.26 Å; nearest metal In at 3.18 Å", "moved_from_there_Å": 0.59, "initial-state_shift_in_r²SCAN_eV": 0.4, "of_which_the_change_from_the_perfect_film_eV": 0.54, "shift_with_the_hole_eV": {"r²SCAN": 0.19, "LAK": 0.17, "HSE06": 0.22}}, {"line": "In 3d of atom 67", "is": "the nearest metal to an H on metal", "neighbours": "O at 2.14, 2.20, 2.20, 2.34 and 2.41 Å; H at 1.79 Å; nearest metal In at 3.18 Å", "from_the_defect_Å": 1.79, "in_the_perfect_film": "O at 2.14, 2.18, 2.18, 2.20, 2.29 and 2.45 Å; nearest metal In at 3.21 Å", "moved_from_there_Å": 0.12, "initial-state_shift_in_r²SCAN_eV": 0.26, "of_which_the_change_from_the_perfect_film_eV": 0.01, "shift_with_the_hole_eV": {"r²SCAN": 0.07, "LAK": 0.09, "HSE06": 0.05}}], "other_atoms_within_4_Å": {"columns": "the atom (and its neighbours), its distance from the defect in Å, its initial-state shift in r²SCAN, and the change in that from the perfect film, in eV", "rows": ["In 54 (4 O and 1 H, was 5 O) 2.04 0.20 -0.14", "In 41 (5 O, was 6 O) 2.29 0.35 0.55", "O 121 (In3) 2.52 -0.16 -0.11", "O 131 (In5) 2.58 0.18 0.26", "O 133 (In3) 2.81 -0.10 0.30", "O 91 (In4) 2.87 0.13 -0.08", "O 117 (In4) 2.98 0.04 0.03", "O 146 (In4) 3.01 0.43 0.28", "O 108 (In3) 3.04 -0.85 -0.22", "O 92 (In4) 3.11 0.07 -0.10", "O 73 (In3, was In4) 3.14 0.17 -0.01", "In 57 (6 O) 3.21 -0.05 -0.13", "In 55 (6 O) 3.22 -0.12 0.05", "O 111 (In3) 3.25 -0.16 0.04", "O 120 (In4, was In3) 3.34 0.12 0.09", "In 24 (6 O) 3.35 -0.15 -0.26", "O 163 (In4) 3.41 -0.01 -0.13", "O 93 (In4) 3.44 -0.10 0.14", "In 22 (6 O, was 5 O) 3.44 -0.35 -0.10", "O 109 (In3) 3.48 -0.41 -0.05", "In 39 (6 O) 3.49 -0.26 -0.35", "O 178 (In3) 3.58 -0.49 0.03", "In 13 (6 O) 3.73 0.10 -0.04", "O 171 (In4) 3.91 0.22 -0.03"]}, "initial-state_shifts_in_r²SCAN_of_the_cell's_107_O": {"mean_change_from_the_perfect_film_of_the_17_within_4_Å_eV": 0.0, "greatest_eV": {"here": 0.73, "at_the_same_sites_in_the_perfect_film": 0.71}, "number_over_+0.8_eV": {"here": 0, "at_the_same_sites_in_the_perfect_film": 0}}, "mean_seconds_for_one_hole_on_16_vCPUs,_with_the_last_two_starting_from_r²SCAN's_orbitals": {"the start in PBEsol": 286, "r²SCAN": 381, "LAK": 601, "HSE06": 2517}, "run_times": ["r²SCAN ground state, with core levels and field gradients, in VASP, 2 runs (180 to 181 atoms): 602 to 911 s each on 16 vCPUs (AMD EPYC).", "single points with a core hole in r²SCAN, then LAK, then HSE06, in VASP, 3 runs (181 atoms): 3,408 to 3,989 s each on 16 vCPUs (AMD EPYC, Intel Xeon).", "LAK ground state, with core levels and field gradients, in VASP (181 atoms): 1,049 s on 16 vCPUs (AMD EPYC).", "HSE06 ground state, with core levels and field gradients, in VASP (181 atoms): 2,441 s on 16 vCPUs (Intel Xeon)."]}